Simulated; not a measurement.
{"formula": "KBiHgS3", "space_group": "P2_1/m", "property": "band gap", "method": {"name": "HSE06, without phonons or spin–orbit coupling, but for the values that name the coupling", "program": "dft", "known_error": "In our tests on 56 compounds of Tl, Pb or Bi, HSE06 without spin–orbit coupling missed the measured gap by 0.5 eV on average, and was usually too wide."}, "notes": ["The change that spin–orbit coupling makes to the gap is from HSE06 made self-consistent with it.", "In our tests on 16 gaps under 4 eV, HSE06 with the coupling was 0.2 eV narrower than measured on average, and it can be 1 eV narrower in an ionic crystal.", "Coordinates of k are in the reciprocal axes of the conventional cell."], "structure": {"cell": {"a": 8.693, "b": 4.138, "c": 9.576, "beta": 100.64}, "sites": [["K", "2e", 0.174, 0.25, 0.2254], ["Bi", "2e", 0.6556, 0.25, 0.133], ["Hg", "2e", 0.116, 0.25, 0.6087], ["S", "2e", 0.1275, 0.25, 0.8761], ["S", "2e", 0.5753, 0.25, 0.8607], ["S", "2e", 0.7898, 0.25, 0.5022]], "relaxed_in": "r²SCAN+rVV10", "starting_structure": "a calculated one from the Alexandria database"}, "values": {"band_gap_eV": 2.46, "gap_type": "indirect", "valence_top_at": "zone-boundary point k = (0, 0, 0.5)", "conduction_bottom_at": "zone-boundary point k = (0.5, 0, −0.5)", "least_direct_gap_eV": 2.49, "least_direct_gap_at": "zone-boundary point k = (0.5, 0, −0.5)", "band_gap_with_spin_orbit_eV": 1.84, "least_direct_gap_with_spin_orbit_eV": 1.87}, "ground_state": {"method": "r²SCAN+rVV10", "program": "dft", "energy_above_hull_meV_per_atom": 67, "band_gap_eV": 2.0, "band_gap_with_spin_orbit_eV": 1.4, "magnetic_order": "none"}, "run_times": {"this_property": ["HSE06 single point with band energies, 2 runs (12 atoms): 15 s (12 k-points, bands at 2 k-points) and 29 s (30 k-points, bands at 5 k-points) on 16 vCPUs (Intel Xeon).", "HSE06+SOC single point with band energies (12 atoms, 12 k-points, bands at 2 k-points): 1.9 min on 16 vCPUs (Intel Xeon).", "Together these used 42 vCPU-minutes."]}}